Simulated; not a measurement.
{"formula": "BaPd4Ag2", "space_group": "I4/mmm", "property": "relaxed structure and formation energy", "method": {"name": "r²SCAN", "program": "dft", "known_error": "On alloys and other crystals with few anions or none in our tests, it missed measured formation enthalpies by 0.05 eV per atom and volumes by 1.5% on average. Its competing phases and elements may have used any of our builds. Put on one zero, their energies agreed within 0.13 meV per atom in nine of ten, but about one magnetic run in fifty ended in another state."}, "notes": ["A learned potential took the relaxation's first steps, and DFT finished it. No distortion of lower symmetry was looked for, except any that an order of spins or orbitals brings, so the crystal may be unstable against one.", "The hull is built from a list of measured and predicted phases of these elements, in the same method. Most of those were relaxed by a learned potential and then loosely by DFT, which in a few left the potential's cell as it was.", "In our tests the cohesive energies of 22 transition metals missed by 0.4 eV per atom on average, and a compound carries its elements' errors in proportion.", "The states at the Fermi level are averaged over about 0.1 eV.", "The formation energy is relative to bcc Ba, fcc Pd (ferromagnetic in r²SCAN, unlike the real metal; the moments lower that metal by about 10 meV per Pd atom) and fcc Ag.", "Our list of phases has no other structure of this formula, so none was compared."], "structure": {"cell": {"a": 6.989, "c": 5.449}, "sites": [["Ba", "2a", 0, 0, 0], ["Pd", "8h", 0.303, 0.303, 0], ["Ag", "4d", 0, 0.5, 0.25]], "relaxed_in": "r²SCAN", "before_relaxation": {"source": "a calculated one from the Alexandria database", "space_group": "I4/mmm", "cell": {"a": 7.101, "c": 5.482}, "sites": [["Ba", "2a", 0, 0, 0], ["Pd", "8h", 0.3045, 0.3045, 0], ["Ag", "4d", 0, 0.5, 0.25]]}}, "values": {"formation_energy_eV_per_atom": -0.244, "energy_above_hull_meV_per_atom": 89, "cohesive_energy_eV_per_atom": 3.7, "band_gap_eV": 0.0, "states_at_fermi_level_per_eV_per_atom": 0.35, "unenhanced_sommerfeld_coefficient_mJ_per_K2_per_mol_of_atoms": 0.83, "density_g_per_cm3": 9.72, "volume_Å3_per_atom": 19.01, "magnetic_order": "none", "dimensions_of_bonding": 3, "is_polar": false, "nearest_neighbours_Å": {"Ag–Ag": 2.72, "Pd–Pd": 2.75, "Ba–Pd": 2.99}, "neighbours": {"Ba": "12 Pd (4 at 2.99 and 8 at 3.35 Å)", "Pd": "4 Pd (2 at 2.75 and 2 at 2.92 Å), 4 Ag at 2.87 Å and 3 Ba (1 at 2.99 and 2 at 3.35 Å)", "Ag": "2 Ag at 2.72 Å and 8 Pd at 2.87 Å"}, "shortest_distances_of_other_pairs_Å": {"Ba–Ag": 3.75}, "lowest_mixture_of_other_formulas": [{"formula": "Ba3Pd7Ag2", "space_group": "R-3m", "share_of_atoms": 0.429, "formation_energy_eV_per_atom": -0.526, "structure_is_from": "Alexandria"}, {"formula": "PdAg", "space_group": "R-3m", "share_of_atoms": 0.357, "formation_energy_eV_per_atom": -0.076, "structure_is_from": "the Materials Project"}, {"formula": "BaPd4Ag", "space_group": "Cmmm", "share_of_atoms": 0.214, "formation_energy_eV_per_atom": -0.374, "structure_is_from": "our own calculations"}], "energy_above_that_mixture_meV_per_atom": 89}, "notes_on_the_results": {"notes": ["No lower state came from starting with parallel spins."]}, "run_times": {"relaxation_and_ground_state": ["The learned potential PET-MAD, first guess at the structure, which DFT may not use (7 atoms): 12 s on 4 vCPUs (AMD EPYC).", "r²SCAN single point, 5 runs (7 atoms): from 10 s (256 k-points, light settings) to 26 s (9×9×9 k-mesh) on 4 vCPUs (Intel Xeon), summing to 81 s.", "r²SCAN relaxation (7 atoms, 7×7×7 k-mesh, 6 steps): 50 s on 4 vCPUs (Intel Xeon).", "r²SCAN single point with band energies (7 atoms, 7×7×7 k-mesh, bands at 150 k-points): 40 s on 4 vCPUs (Intel Xeon).", "Together these used 12 vCPU-minutes."]}}